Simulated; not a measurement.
{"formula": "Y5Rh2Te", "space_group": "I4/mcm", "property": "relaxed structure and formation energy", "method": {"name": "r²SCAN", "program": "dft", "known_error": "On alloys and other crystals with few anions or none in our tests, it missed measured formation enthalpies by 0.05 eV per atom and volumes by 1.5% on average. Its competing phases and elements may have used any of our builds. Put on one zero, their energies agreed within 0.13 meV per atom in nine of ten, but about one magnetic run in fifty ended in another state."}, "notes": ["The values with spin–orbit coupling rest on a further run, with no atom moved. All the others leave it out.", "The hull is built from a list of measured and predicted phases of these elements, in the same method. Most of those were relaxed by a learned potential and then loosely by DFT, which in a few left the potential's cell as it was.", "In our tests the cohesive energies of 22 transition metals missed by 0.4 eV per atom on average, and a compound carries its elements' errors in proportion.", "The states at the Fermi level are averaged over about 0.1 eV.", "A label such as Y1 counts that element's sites, in the structure's order.", "The formation energy is relative to hcp Y (ferromagnetic in r²SCAN, unlike the real metal; the moments lower that metal by about 40 meV per Y atom), fcc Rh and trigonal Te.", "Our list of phases has no other structure of this formula, so none was compared."], "structure": {"cell": {"a": 7.697, "c": 13.713}, "sites": [["Y", "4c", 0, 0, 0], ["Y", "16l", 0.1544, 0.6544, 0.1359], ["Rh", "8h", 0.3569, 0.8569, 0], ["Te", "4a", 0, 0, 0.25]], "relaxed_in": "r²SCAN", "before_relaxation": {"source": "a calculated one from the Alexandria database", "space_group": "I4/mcm", "cell": {"a": 7.72, "c": 13.739}, "sites": [["Y", "4c", 0, 0, 0], ["Y", "16l", 0.1554, 0.6554, 0.1367], ["Rh", "8h", 0.3588, 0.8588, 0], ["Te", "4a", 0, 0, 0.25]]}}, "values": {"formation_energy_eV_per_atom": -0.866, "energy_above_hull_meV_per_atom": 36, "cohesive_energy_eV_per_atom": 5.08, "band_gap_eV": 0.0, "states_at_fermi_level_per_eV_per_atom": 0.9, "unenhanced_sommerfeld_coefficient_mJ_per_K2_per_mol_of_atoms": 2.12, "density_g_per_cm3": 6.36, "volume_Å3_per_atom": 25.39, "magnetic_order": "none", "kind_of_order_is_decided_in_this_method": false, "formation_energy_with_spin_orbit_eV_per_atom": -0.862, "band_gap_with_spin_orbit_eV": 0.0, "states_at_fermi_level_with_spin_orbit_per_eV_per_atom": 0.9, "dimensions_of_bonding": 3, "is_polar": false, "nearest_neighbours_Å": {"Y–Rh": 2.89, "Y–Te": 3.31}, "neighbours": {"Y1": "4 Rh at 2.96 Å, 2 Te at 3.43 Å and 8 Y at 3.46 Å", "Y2": "3 Rh (1 at 2.89 and 2 at 2.95 Å), 2 Te at 3.31 Å and 3 Y (1 at 3.36 and 2 at 3.46 Å)", "Rh": "8 Y (2 at 2.89, 4 at 2.95 and 2 at 2.96 Å) and 1 Rh at 3.12 Å", "Te": "10 Y (8 at 3.31 and 2 at 3.43 Å)"}, "lowest_mixture_of_other_formulas": [{"formula": "Y7Rh2Te2", "space_group": "Imm2", "share_of_atoms": 0.573, "formation_energy_eV_per_atom": -0.961, "structure_is_by_analogy": true}, {"formula": "Y5Rh3", "space_group": "P4/ncc", "share_of_atoms": 0.333, "formation_energy_eV_per_atom": -0.737, "structure_is_by_analogy": true}, {"formula": "Y5Rh2Te2", "space_group": "Pnma", "share_of_atoms": 0.094, "formation_energy_eV_per_atom": -1.123, "structure_is_by_analogy": true}], "energy_above_that_mixture_meV_per_atom": 36}, "notes_on_the_results": {"notes": ["DFT reaches this structure both by itself and after a learned potential has taken the relaxation's first steps. No distortion of lower symmetry was looked for, except any that an order of spins or orbitals brings, so the crystal may be unstable against one.", "No lower state came from starting with parallel or opposed spins.", "Without a learned potential's first steps, moments of up to 0.04 μB survive, but gain under 1 meV per atom."]}, "run_times": {"relaxation_and_ground_state": ["The learned potential PET-MAD, first guess at the structure, which DFT may not use (16 atoms): 13 s on 4 vCPUs (Intel Xeon).", "r²SCAN single point, 12 runs (16 atoms): from 8 s (75 k-points, light settings) to 38 s (75 k-points, spin-polarised, light settings) on 4 vCPUs, summing to 4.2 min.", "r²SCAN single point, 10 runs (spin-polarised): from 9 s (16 atoms, 75 k-points, light settings) to 6.7 min (32 atoms, 64 k-points, light settings) on 16 vCPUs, summing to 15 min.", "r²SCAN relaxation, 5 runs (16 atoms): from 11 s (5×5×5 k-mesh, 2 steps) to 64 s (245 k-points, spin-polarised, 5 steps) on 16 vCPUs, summing to 2.3 min.", "r²SCAN single point with band energies (16 atoms, 5×5×5 k-mesh, bands at 70 k-points): 30 s on 16 vCPUs (Intel Xeon).", "r²SCAN single point with density of states (16 atoms, 75 k-points, 600-point k-mesh for the density of states): 10 s on 16 vCPUs (AMD EPYC).", "r²SCAN+SOC single point with density of states (16 atoms, 75 k-points, 600-point k-mesh for the density of states): 30 s on 16 vCPUs (AMD EPYC).", "Together these used 5.2 vCPU-hours."]}}